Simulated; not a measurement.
{"formula": "Sc4MgZr", "space_group": "C2/m", "property": "plasma frequency and Fermi velocity", "method": {"name": "r²SCAN", "program": "The DFT code and BoltzTraP2 26.3.1", "known_error": "In our tests on 28 metals, its plasma frequencies missed the measured ones by 13% in the median and were mostly too high, most of all in the magnets Fe and FeSn, at 1.7 and 2.6 times the measured."}, "notes": ["BoltzTraP2 interpolated the bands from 2692 irreducible k-points. The sums over the Fermi surface are at 300 K, without spin–orbit coupling, averaged over magnetic domains. The plasma frequency is Drude's, unscreened. All electrons are taken to have one mean free path λ, which isn't calculated. Correlations that make electrons heavier are left out.", "These are the figures of the magnetic order that is given, and can change much with that order.", "The remaining notes are on the crystal's structure and ground state.", "r²SCAN can give a metal moments that are too large, or that the real one lacks, and can choose the wrong order."], "structure": {"cell": {"a": 10.23, "b": 4.612, "c": 6.531, "beta": 109.08}, "sites": [["Sc", "4i", 0.3325, 0, 0.1751], ["Sc", "4i", 0.3347, 0, 0.6595], ["Mg", "2a", 0, 0, 0], ["Zr", "2c", 0, 0, 0.5]], "relaxed_in": "r²SCAN", "starting_structure": "a calculated one from the Alexandria database"}, "values": {"plasma_frequency_eV": 1.71, "rms_fermi_velocity_1e5_m_per_s": 1.64, "resistivity_times_mean_free_path_1e-16_ohm_m2": 29.7, "lowest_plasma_frequency_eV": 1.55, "highest_plasma_frequency_eV": 1.9, "resistivity_times_mean_free_path_along_best_axis_1e-16_ohm_m2": 25.0, "resistivity_times_mean_free_path_along_worst_axis_1e-16_ohm_m2": 34.1}, "ground_state": {"method": "r²SCAN", "program": "dft", "energy_above_hull_meV_per_atom": 79, "magnetic_order": "antiferromagnetic"}, "notes_on_the_results": {"notes": ["The plasma frequency is 1.90 eV along b, 1.68 at 16° from a and 1.55 at 16° from the normal to the ab plane, with a root mean square of 1.71. On their own k-mesh, these sums have 1.01 states per eV and atom at the Fermi level.", "The resistivity times λ is 25.0 × 10⁻¹⁶ Ω m² along b, 31.4 at 5° from [10−1] and 34.1 at 22° from the normal to the ab plane, with a harmonic mean of 29.7."]}, "run_times": {"this_property": ["r²SCAN single point with band energies, 11 runs (12 atoms, 336 k-points, spin-polarised): from 45 s (bands at 146 k-points) to 2.6 min (bands at 491 k-points) on 16 vCPUs, summing to 14 min.", "BoltzTraP2, band interpolation and Boltzmann transport, 4 runs (12 atoms, 22 bands): from 6 s (146 irreducible k-points) to 40 s (2,692 irreducible k-points) on 4 vCPUs (Intel Xeon), summing to 63 s.", "Together these used 3.7 vCPU-hours."]}}